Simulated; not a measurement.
{"formula": "Ti2V3Al3", "space_group": "Pmmm", "property": "electric field gradients and quadrupole couplings", "method": {"name": "r²SCAN", "program": "dft", "known_error": "In our tests on 74 crystals, none a known magnet or with a U, 83 quadrupole couplings lay typically 10% from the measured ones, but small ones can be far off, and in four salts with nearly degenerate d orbitals Fe's Mössbauer splittings were mostly 1.6 to 3 times too large."}, "notes": ["The gradients are for atoms at rest. Vzz is the tensor's principal value of largest size. A coupling is the size of eQVzz/h, for the isotope's tabulated quadrupole moment Q (Stone, IAEA, INDC(NDS)-0833, 2021). A site's number counts its element's sites in the structure's order.", "The gradients are those of the magnetic state, whose order, uneven filling of the orbitals or slight distortion can give a site a gradient or an asymmetry that the structure's symmetry forbids. Where it makes a site's atoms differ, the largest is given. An NQR line leaves out the hyperfine field of that order, which would split it.", "The remaining notes are on the crystal's structure and ground state.", "r²SCAN can give a metal moments that are too large, or that the real one lacks, and can choose the wrong order."], "caution": "Some of these results are doubtful; see the notes after them.", "values": {"sites": {"Ti": {"Vzz_1e21_V_per_m2": -1.86, "asymmetry": 0.83, "isotope": "49Ti", "quadrupole_coupling_size_MHz": 11.1, "highest_NQR_line_MHz": 2.2}, "V1": {"Vzz_1e21_V_per_m2": -6.56, "asymmetry": 0.12, "isotope": "51V", "quadrupole_coupling_size_MHz": 8.25, "highest_NQR_line_MHz": 1.77}, "V2": {"Vzz_1e21_V_per_m2": -0.72, "asymmetry": 0.42, "isotope": "51V", "quadrupole_coupling_size_MHz": 0.91, "highest_NQR_line_MHz": 0.192}, "Al1": {"Vzz_1e21_V_per_m2": 0.65, "asymmetry": 0.71, "Vzz_axis": "along a", "isotope": "27Al", "quadrupole_coupling_size_MHz": 2.29, "highest_NQR_line_MHz": 0.637}, "Al2": {"Vzz_1e21_V_per_m2": -2.23, "asymmetry": 0.15, "Vzz_axis": "along c", "isotope": "27Al", "quadrupole_coupling_size_MHz": 7.92, "highest_NQR_line_MHz": 2.36}, "Al3": {"Vzz_1e21_V_per_m2": -2.24, "asymmetry": 0.6, "Vzz_axis": "along c", "isotope": "27Al", "quadrupole_coupling_size_MHz": 7.94, "highest_NQR_line_MHz": 2.24}}}, "structure": {"cell": {"a": 3.622, "b": 4.019, "c": 8.258}, "sites": [["Ti", "2q", 0, 0, 0.2467], ["V", "1e", 0, 0.5, 0], ["V", "2t", 0.5, 0.5, 0.2422], ["Al", "1b", 0.5, 0, 0], ["Al", "1d", 0.5, 0, 0.5], ["Al", "1g", 0, 0.5, 0.5]], "relaxed_in": "r²SCAN", "starting_structure": "a calculated one from the Alexandria database"}, "ground_state": {"method": "r²SCAN", "program": "dft", "energy_above_hull_meV_per_atom": 85, "magnetic_order": "antiferromagnetic"}, "notes_on_the_results": {"notes": ["By Löwdin's projections, Al1's p orbital along the axis of Vzz holds 0.86 electrons, and the two across it 0.94 each on average; Al2's p orbital along the axis of Vzz holds 1.02 electrons, and the two across it 0.78 each on average; Al3's p orbital along the axis of Vzz holds 1.02 electrons, and the two across it 0.76 each on average. These counts move charge from anions to cations, so they compare only between sites with like neighbours, and to about 0.03 electron. In our tests such counts followed large changes of a gradient, but not always those of about 10%.", "At Ti, V1 and V2, a coarser mesh of k-points may change the gradient by up to a quarter, or by 0.04 × 10²¹ V/m² where it is small.", "Where the asymmetry is near 1, Vzz's sign and axis say little."]}, "run_times": {"this_property": ["r²SCAN single point with electric field gradients, 2 runs (16 atoms, spin-polarised): 50 s (392 k-points) and 92 s (810 k-points) on 16 vCPUs (AMD EPYC).", "r²SCAN single point (16 atoms, 400 k-points, spin-polarised): 61 s on 16 vCPUs (AMD EPYC).", "Together these used 54 vCPU-minutes."]}}